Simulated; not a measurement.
{"formula": "NaSn(BF4)F2", "space_group": "P1", "property": "effective masses", "method": {"name": "r²SCAN without spin–orbit coupling or phonons, as the bare bands' conductivity masses, averaged over each edge's carriers at 300 K", "program": "The DFT code and BoltzTraP2 26.3.1", "known_error": "We have no test on bands as narrow as its holes', whose masses depend strongly on the functional, and whose real carriers often hop as small polarons, while in our tests the electrons' masses of 12 semiconductors were 8% off HSE06's."}, "notes": ["A carrier's mass is the harmonic mean over directions.", "The distance to the next band is the least at one k-point, among the states within 0.1 eV of the edge.", "Spin–orbit coupling on its heavy atoms can change the masses markedly.", "Values are capped at 50 mₑ. A heavier mass is only rough, and the interpolation's noise can make it far too light.", "Coordinates of k are in the reciprocal axes of the conventional cell.", "The remaining notes are on the crystal's structure and ground state.", "The gap of a halide in r²SCAN is typically 25 to 35% too narrow, by our tests."], "structure": {"cell": {"a": 4.649, "b": 4.711, "c": 6.302, "alpha": 66.26, "beta": 76.85, "gamma": 87.53}, "sites": [["Na", "1a", 0, 0, 0], ["Sn", "1a", 0.57, 0.6278, 0.7371], ["B", "1a", 0.1006, 0.3464, 0.3638], ["F", "1a", 0.0389, 0.0821, 0.3316], ["F", "1a", 0.1896, 0.2642, 0.5764], ["F", "1a", 0.3221, 0.5393, 0.1709], ["F", "1a", 0.5452, 0.151, 0.898], ["F", "1a", 0.8439, 0.5178, 0.3732], ["F", "1a", 0.9374, 0.5821, 0.8785]], "relaxed_in": "r²SCAN", "starting_structure": "a calculated one from the Alexandria database"}, "values": {"electron_mass_mₑ": 1.2, "electron_masses_by_direction_mₑ": {"at 12° from [10−1]": 0.91, "at 7° from [110]": 1.3, "at 20° from [01−1]": 1.7}, "electron_density_of_states_mass_mₑ": 1.2, "effective_density_of_conduction_states_at_300_K_per_cm3": 3.3e+19, "conduction_bottom_at": "zone-boundary point k = (0, 0, 0.5)", "distance_to_the_next_conduction_band_eV": 1.92, "hole_mass_mₑ": 3.3, "hole_masses_by_direction_mₑ": {"at 6° from a": 1.8, "at 9° from b": 3.1, "at 3° from the normal to the ab plane": "over 50"}, "hole_density_of_states_mass_mₑ": 5.0, "effective_density_of_valence_states_at_300_K_per_cm3": 2.8e+20, "valence_top_at": "zone-boundary point k = (0.5, −0.5, 0)", "distance_to_the_next_valence_band_eV": 2.42}, "ground_state": {"method": "r²SCAN", "program": "dft", "energy_above_hull_meV_per_atom": 48, "magnetic_order": "none"}, "notes_on_the_results": {"notes": ["Holes, whose edge lies at the zone-boundary point k = (0.5, −0.5, 0): 1.79 mₑ at 6° from a, 3.07 at 9° from b and 61 at 3° from the normal to the ab plane, with a harmonic mean of 3.33. Their density-of-states mass, with all bands and valleys, is 5.04 mₑ. At the edge's own wavevector, the next band lies 2.53 eV lower. Among the states within 0.1 eV of the edge, that vertical distance falls to about 2.42 eV."]}, "run_times": {"this_property": ["r²SCAN single point with band energies, 4 runs (9 atoms, 96 k-points): from 7 s to 18 s (both of those: bands at 320 k-points) on 16 vCPUs (Intel Xeon), summing to 44 s.", "r²SCAN single point with band energies (9 atoms, 96 k-points, bands at 120 k-points): 18 s on 4 vCPUs (Intel Xeon).", "BoltzTraP2, band interpolation and Boltzmann transport (9 atoms, 2 bands, 623 irreducible k-points): 15 s on 4 vCPUs (AMD EPYC).", "Together these used 14 vCPU-minutes."]}}